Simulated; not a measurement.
{"formula": "Fe3Co2Rh", "space_group": "P4/mmm", "property": "magnetic ground state among collinear orders", "method": {"name": "r²SCAN", "program": "dft", "known_error": "On metals of V to Ni other than oxides and halides in our tests, it told rightly whether a magnet has a net moment or is an antiferromagnet in 82 of 96, made strong magnets' net moments 14% too large on average, and gave moments to 13 of 22 that have no magnetic order. Its competing phases and elements may have used any of our builds. Put on one zero, their energies agreed within 0.13 meV per atom in nine of ten, but about one magnetic run in fifty ended in another state."}, "notes": ["The moments are spins alone, and a site's is that within a sphere whose radius is about 0.4 of its atom's shortest bond.", "A label such as Fe1 counts that element's sites, in the structure's order.", "Moments that are too large can reverse the polarisation's sign, as they do in iron.", "r²SCAN puts the magnetic metals Cr, Fe and Co too low in energy beside many of their compounds, so one that has been made can seem unstable, most of all where that element is among its competing phases.", "In our tests r²SCAN made most magnetic metals' net moments too large, a few by over half. A weak moment can be several times too large, and even a large one may not be real."], "caution": "Some of these results are doubtful; see the notes after them.", "structure": {"cell": {"a": 2.888, "c": 8.715}, "sites": [["Fe", "1a", 0, 0, 0], ["Fe", "2g", 0, 0, 0.3196], ["Co", "2h", 0.5, 0.5, 0.1618], ["Rh", "1d", 0.5, 0.5, 0.5]], "relaxed_in": "r²SCAN", "starting_structure": "a calculated one from the Alexandria database"}, "values": {"magnetic_order": "ferromagnetic", "kind_of_order_is_decided_in_this_method": true, "net_moment_μB_per_formula_unit": 14.03, "magnetisation_T": 2.25, "site_moments_μB": {"Fe1": 3.13, "Fe2": 3.25, "Co": 1.99, "Rh": 1.02}, "spin_polarisation_at_fermi_level_percent": -50, "list_of_orders": [{"order": "parallel spins", "energy_meV_per_magnetic_atom": 0}, {"order": "spins opposed in none of the Co–Fe2 pairs at 2.46 Å, none of the Co–Fe1 pairs at 2.48 Å, none of the Co–Co pairs at 2.82 Å and all of the Fe2–Fe2 pairs at 3.14 Å", "energy_meV_per_magnetic_atom": 45}, {"order": "spins opposed in none of the Co–Fe2 pairs at 2.46 Å, all of the Co–Fe1 pairs at 2.48 Å, none of the Co–Co pairs at 2.82 Å and none of the Fe2–Fe2 pairs at 3.14 Å (1.4 μB on Co)", "energy_meV_per_magnetic_atom": 306}, {"order": "spins opposed in all of the Co–Fe2 pairs at 2.46 Å, none of the Co–Fe1 pairs at 2.48 Å, none of the Co–Co pairs at 2.82 Å and all of the Fe2–Fe2 pairs at 3.14 Å (1.2 μB on Co)", "energy_meV_per_magnetic_atom": 360}]}, "ground_state": {"method": "r²SCAN", "program": "dft", "energy_above_hull_meV_per_atom": 9}, "notes_on_the_results": {"notes": ["By their coarse meshes of k-points, the list's energies can be several meV off.", "The polarisation is averaged over about 0.1 eV, and is negative since it favours the minority spin.", "This is the lowest state found from 27 collinear starts. The list's distances and energies, per Fe or Co atom, are from rougher runs with fewer k-points, on the structure relaxed from parallel spins. With the two compared states relaxed and with the full k-points, the best other state lies 42 meV per Fe or Co atom higher. The list leaves out further states, from +320 up.", "The ground state leaves out spin–orbit coupling, which is strong on Rh, and can change or remove the moments, and with them the order and any gap."]}}